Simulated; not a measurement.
{"material": "amorphous Ta₂O₅", "defect": "interstitial Ag", "method": "These results are calculated by density functional theory, in the hybrid HSE06 unless a key names another functional. The film is modelled by 6 periodic cells, with no surface, which were chosen from 8 for a low energy and a wide gap. First the learned potential PET-MAD-S 1.6 quenched them from the melt at about 70 K/ps, with springs to keep hot anions from pairing. r²SCAN then aged each by keeping whichever of over 100 local disturbances lowered it, and r²SCAN+rVV10 relaxed it to zero stress. Plain r²SCAN then relaxed its atoms once more. Each site is a random hollow of a cell. The film only relaxes about the defect, and isn't melted or annealed with it, so an impurity that was there during growth may be bonded otherwise. The search can move the defect by a bond or more, and to another place at each charge. Our plane-wave PAW DFT code relaxed each charge at fixed volume and spin, first in r²SCAN (500 eV) from distorted starts and from the neighbouring charges' structures, and then in HSE06 (450 eV) from the best of those, and at some sites also from the bond that two holes make in the cell with nothing added, at Γ. Spin–orbit coupling and zero-point motion are left out. Charged cells have Kumagai and Oba's correction, and vertical levels that of Gake et al., both in our own code, with the film's dielectric constants from perturbation theory in r²SCAN, at Γ in one to three of its cells. A carrier that is trapped away from the defect gets a point charge of its own, even in a neutral cell. Where such a neutral has one pair and no spin, the defect's point charge is shifted by the dipole of the ions' moves. With a distant carrier the correction is rough, and can be off by more than the error stated below.", "known_error": "In our tests, mostly on vacancies, H and main-group guests in oxides and nitrides, a site's thermodynamic level in HSE06 moved by 0.05 eV in VASP at the same structures (root mean square), by 0.2 in a cell four times as large, and by 0.2 with 60% more starts, which moved a mean of six sites by 0.1. Most hardly moved, and a few by 1 eV or more. Those starts moved HSE06's vertical levels by 0.4 eV, and formation energies in both HSE06 and r²SCAN by 0.2, apart from two sites in Si₃N₄. Where we compared them, HSE06's gaps of such cells lay from about 1.5 eV under measured ones (SiO₂ and AlN) to about 1 over (Nb₂O₅), so whether a level near an edge is in a real film's gap isn't settled.", "check_against_measurements": "In HSE06, eleven vertical levels in amorphous oxides were 0.9 eV from measured absorption, photoemission and detrapping energies (root mean square), which misses our bar of 0.6, though an absorption also has the attraction that these leave out. The error in a change was 1.2 eV, against 2.1 for predicting none. HSE06's thermodynamic levels in two silicate glasses failed against redox potentials in melts: under 80% of pairs were in order, and changes were worse than predicting none. A melt compensates each charge and these cells don't, and the errors follow the defect's charge, by about 1 eV for each unit.", "definitions": "A level is the Fermi level at which two relaxed charges are equal in energy, whatever barrier lies between them. A vertical level keeps the atoms of its first charge, and has no attraction between electron and hole. Each method's edges are its own highest filled and lowest empty levels of the same cell with nothing added. They can be tail states, and they and the film's own traps can lie on the miscoordinated atoms that a fast quench leaves. U is the level at which a charge gains an electron less that at which it loses one. It is given only at sites where every carrier is on or beside the defect, and the spin on the Ag changes in both steps with no bond between anions made or broken, so its mean needn't be the difference of the mean levels. A carrier counts as spread if under about half of it lies in a sphere of 15 atoms' volume. So small a cell can't hold a shallow, hydrogen-like state. A state with no unpaired electron is spin-restricted. Each method has its own state of each charge, which is the lowest that it found before any correction, except that one with a spread carrier has to be 0.7 eV lower to count, and one with a carrier trapped elsewhere 0.5 eV. Charges that weren't tried can be lower, as the film itself can trap further carriers. A bond is any contact within 0.45 Å of the covalent radii's sum that no third atom bridges at over 80°. But two cations, or two anions, that have two N or O neighbours in common count as bonded only if they share a filled orbital near the gap. Formation energies have the Fermi level at the method's own valence edge, and exchange atoms with fcc Ag. They leave out what the glass itself gained, where undoing the defect shows a gain. If the Ag held all the change, its formal valence would be the charge. An atom's spin or share is that in its Voronoi cell. Where a state lists contacts between the film's cations, two that have an N or O neighbour in common appear only if they share a filled orbital near the gap. A real bond can be missing from that list.", "charges_tried": ["+3", "+2", "+1", "0", "−1"], "site": "5 of 6", "place_angstrom": [2.77, 0.55, 0.55], "the_host_cells_atoms_by_number_of_bonds_in_r2scan": {"O": {"2": 46, "3": 28, "4": 1}, "Ta": {"5": 4, "6": 22, "7": 4}}, "structure_before_relaxing_made_from_the_r2scan_host": {"lattice_angstrom": [[11.188, -0.169, 0.145], [-0.169, 11.082, -0.002], [0.145, -0.003, 11.201]], "positions_angstrom": {"O1": [6.1, 0.51, 3.44], "O2": [3.11, 2.19, 7.35], "O3": [4.38, 4.87, 0.02], "O4": [6.13, 5.09, 5.58], "O5": [0.82, 10.47, 2.0], "O6": [4.6, 9.61, 4.82], "O7": [9.09, 10.78, 1.97], "O8": [0.57, 0.98, 8.39], "O9": [0.73, 4.13, 7.54], "O10": [9.71, 7.68, 3.4], "O11": [3.5, 2.63, 1.59], "O12": [9.59, 8.35, 9.29], "O13": [4.01, 9.97, 1.25], "O14": [8.76, 10.92, 9.41], "O15": [4.6, 9.09, 10.07], "O16": [3.33, 5.51, 2.93], "O17": [3.1, 0.1, 9.02], "O18": [5.71, 1.5, 1.23], "O19": [4.59, 2.23, 10.13], "O20": [6.05, 4.83, 8.09], "O21": [6.39, 0.8, 9.21], "O22": [9.71, 0.14, 6.88], "O23": [9.81, 6.3, 5.38], "O24": [10.11, 3.0, 6.06], "O25": [3.86, 6.84, 5.2], "O26": [0.37, 4.98, 4.87], "O27": [10.15, 3.55, 3.37], "O28": [6.95, 10.17, 12.5], "O29": [2.79, 3.98, 9.33], "O30": [-0.03, 6.55, 7.56], "O31": [8.14, 2.35, 8.05], "O32": [9.14, 8.61, 0.85], "O33": [0.93, 9.66, 8.52], "O34": [7.57, 3.11, 5.21], "O35": [7.09, 9.66, 7.77], "O36": [0.01, 6.6, 10.35], "O37": [0.49, 1.55, 3.14], "O38": [0.89, 6.17, 2.88], "O39": [8.79, 1.08, 3.94], "O40": [1.52, 7.44, 5.15], "O41": [5.89, 5.18, 2.36], "O42": [2.36, 9.25, 3.44], "O43": [8.45, 7.59, 7.0], "O44": [1.82, 1.86, 10.88], "O45": [2.09, 7.64, 9.39], "O46": [1.74, 10.23, 5.74], "O47": [2.69, 7.3, 1.06], "O48": [7.92, 6.28, 9.79], "O49": [4.79, 10.83, 7.16], "O50": [7.19, 0.45, 6.14], "O51": [6.9, 3.79, 10.48], "O52": [0.43, 8.21, 1.3], "O53": [1.65, 4.66, 0.56], "O54": [2.71, 4.32, 5.5], "O55": [5.72, 6.98, 11.16], "O56": [10.16, 5.57, 1.59], "O57": [7.99, 1.14, 0.3], "O58": [3.09, 0.8, 3.71], "O59": [7.5, 2.82, 2.52], "O60": [0.53, 1.07, 5.44], "O61": [8.24, 5.35, 3.58], "O62": [7.25, 9.03, 10.39], "O63": [5.06, 3.07, 3.88], "O64": [3.33, 8.65, 7.23], "O65": [7.87, 9.23, 5.02], "O66": [10.68, -0.37, -0.19], "O67": [5.18, 7.85, 2.11], "O68": [5.91, 7.12, 8.54], "O69": [3.61, 5.64, 7.52], "O70": [5.64, 2.48, 7.24], "O71": [10.62, 9.77, 4.23], "O72": [2.04, 9.85, 10.88], "O73": [10.64, 8.9, 6.71], "O74": [8.71, 4.79, 7.34], "O75": [5.92, 7.94, 6.22], "Ta76": [8.67, 10.23, 11.2], "Ta77": [4.54, 1.67, 2.87], "Ta78": [6.48, 2.0, 10.72], "Ta79": [6.83, 4.14, 3.71], "Ta80": [2.9, 3.38, -0.1], "Ta81": [3.0, 8.69, 5.35], "Ta82": [2.57, 3.99, 7.44], "Ta83": [1.21, 0.3, 10.06], "Ta84": [7.77, 7.99, 8.67], "Ta85": [10.18, 5.46, 3.55], "Ta86": [0.65, 6.26, 0.85], "Ta87": [8.11, 0.46, 7.83], "Ta88": [3.06, 9.19, 9.05], "Ta89": [5.53, 8.94, 0.55], "Ta90": [11.35, 10.69, 7.07], "Ta91": [5.21, 6.3, 6.72], "Ta92": [6.24, 5.57, 9.9], "Ta93": [4.51, 6.12, 1.58], "Ta94": [7.18, 3.6, 6.96], "Ta95": [10.26, 9.18, 2.29], "Ta96": [4.57, 1.22, 8.19], "Ta97": [10.3, 2.02, 4.45], "Ta98": [7.61, 0.88, 2.38], "Ta99": [10.47, 4.8, 6.7], "Ta100": [0.14, 7.77, 8.89], "Ta101": [9.44, 8.26, 5.37], "Ta102": [1.36, 0.01, 3.9], "Ta103": [2.2, 5.79, 4.43], "Ta104": [6.16, 9.85, 5.91], "Ta105": [2.3, 9.15, 1.49], "Ag106": [2.77, 0.55, 0.55]}}, "gap_in_hse06_ev": 4.89, "gap_in_r2scan_ev": 3.77, "levels": [{"charges": "+3/+2", "above_valence_edge_in_hse06_ev": 1.74, "below_conduction_edge_in_hse06_ev": 3.15, "above_valence_edge_in_r2scan_ev": 0.03, "notes_on_hse06": ["Here a carrier lies mainly on the film's atoms beyond the defect's first neighbours at charge +3, in a trap that the film has anyway or that the defect made."]}, {"charges": "+2/+1", "above_valence_edge_in_hse06_ev": 1.04, "below_conduction_edge_in_hse06_ev": 3.85, "above_valence_edge_in_r2scan_ev": 0.53}, {"charges": "+1/0", "above_valence_edge_in_hse06_ev": 4.32, "below_conduction_edge_in_hse06_ev": 0.57, "above_valence_edge_in_r2scan_ev": 3.49, "notes_on_hse06": ["Here a carrier lies mainly on the film's atoms beyond the defect's first neighbours at charge 0, in a trap that the film has anyway or that the defect made."]}, {"charges": "0/−1", "above_valence_edge_in_hse06_ev": 4.6, "below_conduction_edge_in_hse06_ev": 0.28, "above_valence_edge_in_r2scan_ev": 3.78, "notes_on_hse06": ["Here a carrier lies mainly on the film's atoms beyond the defect's first neighbours at charge 0 and −1, in a trap that the film has anyway or that the defect made."]}, {"charges": "+3/+1", "above_valence_edge_in_hse06_ev": 1.39, "below_conduction_edge_in_hse06_ev": 3.5, "above_valence_edge_in_r2scan_ev": 0.28, "notes_on_hse06": ["Here a carrier lies mainly on the film's atoms beyond the defect's first neighbours at charge +3, in a trap that the film has anyway or that the defect made."]}], "vertical_levels": [{"from_charge": "+2", "to_charge": "+1", "above_valence_edge_in_hse06_ev": 2.45, "below_conduction_edge_in_hse06_ev": 2.44}], "states_in_hse06": [{"charge": "+3", "unpaired_electrons": 0, "carriers": "some trapped elsewhere in the film", "lowest_of_the_charges_tried_at_fermi_levels": "below 1.39 eV", "formation_energy_in_r2scan_ev": -2.05, "correction_included_in_hse06_ev": 1.34, "bonds_of_the_added_Ag": "O at 2.33, O at 2.46, O at 2.56 Å", "new_bonds_between_anions": ["O49–O50 at 1.45 Å"], "trapped_pairs": [{"what": "two holes, in a new bond", "mainly_on": [{"atom": "O49", "from_the_added_atom_angstrom": 8.0, "bonds": "O at 1.45, Ta at 2.13, Ta at 2.17 Å"}, {"atom": "O50", "from_the_added_atom_angstrom": 7.0, "bonds": "O at 1.45, Ta at 2.09, Ta at 2.16 Å"}]}], "other_minima": [{"uncorrected_energy_over_this_in_hse06_ev": 0.88, "unpaired_electrons": 2}, {"uncorrected_energy_over_this_in_hse06_ev": 0.9, "unpaired_electrons": 0, "carriers": "on or beside the defect"}, {"uncorrected_energy_over_this_in_hse06_ev": 1.11, "unpaired_electrons": 0, "carriers": "on or beside the defect"}], "unpaired_electrons_tried_in_either_method": [0, 2], "starts": {"HSE06": 4, "r²SCAN": 31}, "largest_force_ev_per_angstrom": 0.04, "relaxed_positions_of_atoms_that_moved_over_0.15_angstrom": {"O2": [3.06, 2.25, 7.48], "O17": [3.24, 0.04, 8.87], "O45": [2.1, 7.58, 9.18], "O49": [5.17, 11.16, 6.87], "O50": [6.62, 0.51, 6.35], "O64": [3.51, 8.86, 7.19], "O70": [5.57, 2.61, 7.33], "O75": [6.0, 7.83, 6.15], "Ta96": [4.55, 1.41, 8.33], "Ta104": [6.21, 9.6, 5.77], "Ag106": [-0.16, 2.45, 1.08]}}, {"charge": "+2", "unpaired_electrons": 1, "carriers": "on or beside the defect", "formation_energy_in_r2scan_ev": -2.01, "correction_included_in_hse06_ev": 0.83, "bonds_of_the_added_Ag": "O at 2.06, O at 2.17, O at 2.18, O at 2.22 Å", "atoms_with_most_spin": [{"atom": "Ag106", "spin": 0.52}, {"atom": "O27", "spin": 0.14, "from_the_added_atom_angstrom": 2.2, "bonds": "Ta at 1.95, Ta at 2.09, Ag at 2.17 Å"}, {"atom": "O37", "spin": 0.12, "from_the_added_atom_angstrom": 2.1, "bonds": "Ta at 1.98, Ta at 1.98, Ag at 2.06 Å"}], "other_minima": [{"uncorrected_energy_over_this_in_hse06_ev": 2.7, "unpaired_electrons": 1, "carriers": "some trapped elsewhere in the film"}, {"uncorrected_energy_over_this_in_hse06_ev": 3.19, "unpaired_electrons": 1, "carriers": "some trapped elsewhere in the film"}], "unpaired_electrons_tried_in_either_method": [1], "starts": {"HSE06": 3, "r²SCAN": 20}, "largest_force_ev_per_angstrom": 0.036, "relaxed_positions_of_atoms_that_moved_over_0.15_angstrom": {"O24": [10.03, 3.08, 5.92], "O27": [10.46, 3.47, 3.22], "O44": [1.71, 1.88, 10.99], "O53": [1.53, 4.53, 0.57], "O61": [8.39, 5.09, 3.66], "Ta80": [3.07, 3.41, -0.18], "Ta92": [6.4, 5.61, 9.9], "Ag106": [0.56, 2.83, 1.53]}}, {"charge": "+1", "unpaired_electrons": 0, "carriers": "on or beside the defect", "lowest_of_the_charges_tried_at_fermi_levels": "above 1.39 eV and below 4.32 eV", "formation_energy_in_r2scan_ev": -1.49, "correction_included_in_hse06_ev": 0.36, "bonds_of_the_added_Ag": "O at 2.34, O at 2.40, O at 2.49 Å", "unpaired_electrons_tried_in_either_method": [0, 2], "starts": {"HSE06": 2, "r²SCAN": 16}, "largest_force_ev_per_angstrom": 0.013, "relaxed_positions_of_atoms_that_moved_over_0.15_angstrom": {"Ag106": [-0.17, 2.54, 1.11]}}, {"charge": "0", "unpaired_electrons": 1, "carriers": "some trapped elsewhere in the film", "lowest_of_the_charges_tried_at_fermi_levels": "above 4.32 eV and below 4.60 eV", "formation_energy_in_r2scan_ev": 2.0, "correction_included_in_hse06_ev": 0.02, "bonds_of_the_added_Ag": "O at 2.35, O at 2.43, O at 2.44 Å", "atoms_with_most_spin": [{"atom": "Ta85", "spin": 0.31, "from_the_added_atom_angstrom": 3.9, "bonds": "O at 1.95, O at 1.98, O at 2.02, O at 2.04, O at 2.06, O at 2.08, O at 2.34 Å"}, {"atom": "Ta99", "spin": 0.29, "from_the_added_atom_angstrom": 5.8, "bonds": "O at 1.89, O at 1.99, O at 1.99, O at 2.02, O at 2.02, O at 2.07 Å"}], "unpaired_electrons_tried_in_either_method": [1], "starts": {"HSE06": 2, "r²SCAN": 17}, "largest_force_ev_per_angstrom": 0.015, "relaxed_positions_of_atoms_that_moved_over_0.15_angstrom": {"O23": [9.95, 6.43, 5.42], "O56": [10.18, 5.41, 1.65], "O61": [8.27, 5.29, 3.72], "Ag106": [-0.14, 2.65, 1.17]}}, {"charge": "−1", "unpaired_electrons": 0, "carriers": "some trapped elsewhere in the film", "lowest_of_the_charges_tried_at_fermi_levels": "above 4.60 eV", "formation_energy_in_r2scan_ev": 5.79, "correction_included_in_hse06_ev": -0.19, "bonds_of_the_added_Ag": "O at 2.38, O at 2.39, O at 2.46 Å", "trapped_pairs": [{"what": "a pair of electrons", "mainly_on": [{"atom": "Ta99", "share": 0.28, "from_the_added_atom_angstrom": 5.7, "bonds": "O at 1.91, O at 1.99, O at 2.04, O at 2.06, O at 2.06, O at 2.08 Å"}, {"atom": "Ta85", "share": 0.27, "from_the_added_atom_angstrom": 3.9, "bonds": "O at 1.97, O at 1.99, O at 2.02, O at 2.08, O at 2.10, O at 2.15, O at 2.36 Å"}]}], "unpaired_electrons_tried_in_either_method": [0], "starts": {"HSE06": 2, "r²SCAN": 19}, "largest_force_ev_per_angstrom": 0.022, "relaxed_positions_of_atoms_that_moved_over_0.15_angstrom": {"O9": [0.82, 4.12, 7.35], "O23": [10.04, 6.51, 5.47], "O24": [10.08, 2.86, 6.16], "O26": [0.58, 4.96, 4.91], "O27": [10.27, 3.45, 3.4], "O54": [2.93, 4.34, 5.47], "O56": [10.13, 5.34, 1.67], "O61": [8.27, 5.29, 3.79], "O74": [8.6, 4.8, 7.23], "Ta85": [10.23, 5.43, 3.81], "Ta86": [0.51, 6.15, 0.94], "Ta99": [10.39, 4.79, 6.55], "Ag106": [-0.16, 2.69, 1.18]}}]}